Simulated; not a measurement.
{"formula": "Co2TeO3", "space_group": "C2/c", "property": "electronic permittivity and Born charges", "method": {"name": "HSE06 perturbation theory, with the ions held, on the structure from r²SCAN+U (U = 2.3 eV on Co), in its magnetic order", "program": "dft", "known_error": "In our tests of HSE06 on 15 magnetic insulators, beside four in which it gave no value or didn't finish, the electronic permittivity was typically 6% from the measured one, and no crystal's mean error was much over 10%, except in two compounds of Eu, whose values were 20 and 51% too high."}, "notes": ["The indices and the reflectance, at normal incidence, hold well below the gap and above the vibrations, and the polarisability is by Clausius and Mossotti's relation. A single permittivity is a mean over directions, and the single index and the reflectance follow from the mean electronic permittivity. The principal indices are listed lowest first, and the birefringence is their spread.", "Tensors have x along a and y in the plane of a and b, and a Born tensor is that of the atom at its site's listed position, with a row for each direction of the field. An element's sites are numbered in the structure's order.", "The structure's stability wasn't tested in HSE06.", "The values leave out spin–orbit coupling.", "The remaining notes are on the crystal's structure and ground state.", "In our tests on oxides, the gap in r²SCAN with a U missed measured ones by 0.5 eV on average, and was about as often too wide as too narrow.", "r²SCAN+U can choose the wrong magnetic order, or give one to a crystal that really has none."], "caution": "Some of these results are doubtful; see the notes after them.", "structure": {"cell": {"a": 10.802, "b": 5.544, "c": 6.579, "beta": 121.24}, "sites": [["Co", "8f", 0.1817, 0.1299, 0.2776], ["Te", "4e", 0, 0.5805, 0.25], ["O", "4e", 0, 0.2216, 0.25], ["O", "8f", 0.2251, 0.4896, 0.3792]], "relaxed_in": "r²SCAN+U (U = 2.3 eV on Co)", "starting_structure": "a calculated one from the Alexandria database"}, "values": {"electronic_permittivity": 6.73, "refractive_index": 2.59, "principal_refractive_indices": [2.319, 2.487, 2.935], "birefringence": 0.615, "reflectance_below_the_gap": 0.197, "electronic_polarisability_Å3_per_formula_unit": 13.2, "electronic_permittivity_tensor": [[6.64, 0, -0.95], [0, 5.38, 0], [-0.95, 0, 8.16]], "born_charges_e": [{"site": "Co", "mean": 2.37, "tensor": [[2.45, -0.73, -0.09], [-0.61, 2.07, -0.38], [-0.13, -0.59, 2.58]]}, {"site": "Te", "mean": 1.95, "tensor": [[3.89, 0, 1.06], [0, 1.27, 0], [0.56, 0, 0.7]]}, {"site": "O1", "mean": -1.98, "tensor": [[-2.64, 0, -0.19], [0, -2.01, 0], [0.33, 0, -1.3]]}, {"site": "O2", "mean": -2.35, "tensor": [[-3.08, 0.23, -0.35], [-0.31, -1.7, 0.43], [-0.32, 0.28, -2.28]]}]}, "ground_state": {"method": "r²SCAN+U", "program": "dft", "energy_above_hull_meV_per_atom": 250, "magnetic_order": "antiferromagnetic"}, "notes_on_the_results": {"notes": ["Where the gap without exact exchange is narrow or closed, as it is here, HSE06's electronic permittivity can be far off."]}, "run_times": {"this_property": ["HSE06 single point (24 atoms, 24 k-points, spin-polarised): 15 min on 16 vCPUs (Intel Xeon).", "HSE06 DFPT permittivity and Born charges with their ground state (24 atoms, 24 k-points, further k-points of its own for the field's response, spin-polarised): 98 min on 32 vCPUs (Intel Xeon).", "Together these used 56 vCPU-hours."]}}